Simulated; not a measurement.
{"compound": "Nb2Br10", "formula": "Br10Nb2", "g_per_mol": 984.9, "ligands_with_charges_guessed_from_their_bond_lengths": {"Br": "[Br-], bound 8 by 1 Br, 2 by 1 Br to 2 metal atoms"}, "crystal": "The start is a measured structure (at 215 K, Tragl and Meyer, 2007, Zeitschrift f\\\"ur Kristallographie - New Crystal Structures 222 161; COD 8102968). As it's used here, it's in P-1 and is made of molecules, with 1 Br10Nb2 in a primitive cell.", "method": "Plane-wave PAW DFT in VASP 6.6.1, at 520 eV, without spin–orbit coupling. rev-vdW-DF2 relaxed the crystal, with its cell and in its starting symmetry unless a mode at Γ proved clearly unstable, and the free molecule. r²SCAN-D4, r²SCAN+rVV10 and, in all but the dearest crystals, PBE0-D4 are single points on those structures. The compound is taken to stay this crystal and to evaporate whole: melting, other crystal forms, the loss of a ligand and decomposition weren't calculated, so a value doesn't show that it can be sublimed. Each molecule is in a cube that keeps it over 9 Å from its images, with a dipole correction. The crystal's k-mesh is 3×3×2 for its energies, in a primitive cell of 6.5×7.1×9.6 Å. PBE0's exact exchange is cut off at 7 Å in both phases. No other size of molecule was tried in the vapour. Every method shares rev-vdW-DF2's harmonic vibrations. The crystal has no thermal expansion or disorder, which overstates the entropy of sublimation and the pressure. The gas is ideal, with one conformer and any mirror image. Above its melting point the real pressure is the liquid's, which is lower. The vibrations come from finite differences, of 0.015 Å in the gas and 0.015 Å in the crystal, in a cell of 96 atoms at one k-point, with Phonopy and no dipole–dipole correction. Imaginary modes count as real, and none as under 8 cm⁻¹.", "known_errors": ["In a check against measurements, rev-vdW-DF2 met our marks for enthalpies and temperatures, but missed our mark for changes between like compounds. They're mostly halides, carbonyls, cyclopentadienyls and β-diketonates, with no amide or alkoxide. Some vibrations, single points and gases' shapes were redone after its first scores.", "On 69 measured crystals the enthalpy's mean error was 13% in rev-vdW-DF2, 13% in r²SCAN-D4, 19% in r²SCAN+rVV10 and 11% in PBE0-D4, with biases of +8%, +3%, +17% and +3%. Part of that is the measurements', as two of one compound differ by 13% on average, in the 39 that have several. In rev-vdW-DF2 the change between 92 like pairs was off by 14 kJ/mol (81% of its mean size), with the right sign in 40 of the 53 changes of 10 kJ/mol or more.", "On 29, the kelvins at which a measured pressure is reached were off by 8%, 12%, 8% and 12%, in that order of methods, and the pressures by a mean 1.0, 1.6, 1.0 and 1.7 powers of ten. For the 16 metal-organics, hypothetical packings included, log10 of the calculated pressure over the measured one averaged +1.2, +1.9, +0.1 and +2.4, and 9 M(acac)3's entropies of sublimation were 12 to 20% too high, which r²SCAN+rVV10's high enthalpies offset.", "Hypothetical packings were off by 24% in 25 enthalpies and 15% in 6 temperatures, in rev-vdW-DF2. The worst temperature, ZrBr4's, was off by -44%.", "A second DFT program, our DFT code, repeated 44 early crystals' static energies on the same structures. It differed by a mean 1.5% in r²SCAN+rVV10, but was always lower in rev-vdW-DF2: by 4 to 7% for compounds with carbon, and by up to 18% for halides.", "In small crystals, 680 eV (six tested) or finer grids (five) moved the static energies by 0.6% at most. Another 3 Å on the least vacuum and the mesh's least repeat (eleven) moved them by up to 0.3%, or 2% in SbI3. A larger cell for the vibrations moved six crystals' entropies by up to 1.6%, and their lowest optical modes by up to 7%, but in 39 whose first cell had forces of over 0.04 eV/Å it moved the entropy by up to 6%, and in 17 of those a low mode by 10 to 58%. ", "For a random 30 early molecules of over 35 atoms, a longer search of the gas's shapes, from another seed, gained at most 0.6 kJ/mol (0.3% of the static energy). "], "spin": {"net_unpaired_electrons": "0", "about": "The lowest that was found in r²SCAN, for the molecule in its starting shape. It's held in both phases, with the crystal's molecules parallel. The others may differ in a metal's own spin, and so needn't be a ladder of couplings. The monomer's spin was chosen separately.", "others_in_kJ_per_mol_above_it": {"2": 198, "4": 419, "6": 672}}, "sublimation": [{"change": "Nb2Br10, crystal → Nb2Br10, gas", "static_energy_kJ_per_mol": {"rev-vdW-DF2": 155.8, "r²SCAN-D4": 120.1, "r²SCAN+rVV10": 148.9, "PBE0-D4": 146.9, "range": "35.7 kJ/mol, 25% of their mean size"}, "enthalpy_at_298_K_kJ_per_mol": {"rev-vdW-DF2": 150.8, "r²SCAN-D4": 115.1, "r²SCAN+rVV10": 144.0, "PBE0-D4": 142.0, "range": "35.7 kJ/mol, 26% of their mean size"}, "entropy_at_298_K_and_1_bar_J_per_mol_K": 217, "zero_point_change_kJ_per_mol": -1.7}, {"change": "1/2 Nb2Br10, crystal → NbBr5 (the monomer), gas", "static_energy_kJ_per_mol": {"rev-vdW-DF2": 104.8, "r²SCAN-D4": 82.3, "r²SCAN+rVV10": 101.3, "PBE0-D4": 99.0, "range": "22.5 kJ/mol, 23% of their mean size"}, "enthalpy_at_298_K_kJ_per_mol": {"rev-vdW-DF2": 100.0, "r²SCAN-D4": 77.4, "r²SCAN+rVV10": 96.5, "PBE0-D4": 94.2, "range": "22.6 kJ/mol, 25% of their mean size"}, "entropy_at_298_K_and_1_bar_J_per_mol_K": 193, "zero_point_change_kJ_per_mol": -1.6}], "vapour_pressure_over_the_crystal": {"°C": [25, 75, 125, 175], "log10_Pa": {"rev-vdW-DF2": [-2.4, 0.1, 1.9, 3.4], "r²SCAN-D4": [1.5, 3.5, 4.9, 6.0], "r²SCAN+rVV10": [-1.8, 0.6, 2.4, 3.8], "PBE0-D4": [-1.4, 1.0, 2.7, 4.1], "range": [3.9, 3.4, 3.0, 2.6]}, "K_at_which_it_is_133_Pa_(1_Torr)": {"rev-vdW-DF2": 404, "r²SCAN-D4": 312, "r²SCAN+rVV10": 390, "PBE0-D4": 380, "range": "92 K, 25% of their mean size"}, "share_of_the_molecules_there": {"Nb2Br10": {"rev-vdW-DF2": 4.7e-06, "r²SCAN-D4": 8.7e-06, "r²SCAN+rVV10": 7.8e-06, "PBE0-D4": 4.8e-06}, "NbBr5 (the monomer)": {"rev-vdW-DF2": 1.0, "r²SCAN-D4": 1.0, "r²SCAN+rVV10": 1.0, "PBE0-D4": 1.0}}}, "parts_of_the_first_static_energy_kJ_per_mol": {"parting_the_rigid_molecules_in_rev-vdW-DF2": 156.3, "their_relaxing_in_the_gas_in_rev-vdW-DF2": -0.6, "the_D4_term_of_r²SCAN-D4": 76.6, "the_D4_term_of_PBE0-D4": 167.9}, "in_rev-vdW-DF2": {"mean_bonds_Å": {"measured": {"Nb–Br": 2.522}, "relaxed_crystal": {"Nb–Br": 2.549}, "gas": {"Nb–Br": 2.548}}, "crystal": {"density_g_per_cm3": 4.432, "short_contacts_between_molecules_Å": {"Br···Br": 3.69}, "lowest_optical_modes_at_Γ_cm-1": "32 38 44 45 50 50 53 65 68 71 76 82", "space_group": "P-1", "hall_symbol": "-P 1", "cell_Å_and_degrees": [6.5, 7.079, 9.616, 108.913, 90.875, 116.184], "fractional_sites": "Nb 0.8922 0.7774 0.2766; Br 0.6889 0.9955 0.2521; Br 0.5425 0.4131 0.1654; Br 0.1242 0.6158 0.3522; Br 0.0763 0.8138 0.0614; Br 0.7523 0.8125 0.5457"}, "gas": {"Nb2Br10": {"search": "The learned potential OrbMol-v2 relaxed 8 shaken starts, with any groups turned, and no other isomer tried. DFT relaxed the shape that it has in the crystal's start, and the potential's lowest. They ended within 0.3 kJ/mol.", "ligand_atoms_at_bonding_distance": "Nb has 6 Br (×2)", "dipole_D": 0.0, "symmetry_within_0.3_Å": {"symmetry_number": 4}, "lowest_modes_cm-1": "27 31 31 32 57 58 60 62 75 81 86 96", "structure_Å": "Nb 1.091 1.685 0.642; Nb -1.091 -1.685 -0.642; Br -0.922 2.945 -0.075; Br 2.612 3.075 -0.655; Br 2.842 0.021 1.205; Br 1.126 2.700 2.854; Br 0.922 -2.945 0.075; Br -2.612 -3.075 0.655; Br -2.842 -0.021 -1.205; Br -1.126 -2.700 -2.854; Br 0.672 0.170 -1.587; Br -0.672 -0.170 1.587"}, "NbBr5 (the monomer)": {"search": "The learned potential OrbMol-v2 relaxed 32 shaken starts, with its groups turned and its ligands swung about the metal. DFT relaxed the shape that it has in the crystal's start, and the potential's lowest. They ended within 0.3 kJ/mol.", "net_unpaired_electrons": 0, "ligand_atoms_at_bonding_distance": "Nb has 5 Br", "dipole_D": 0.0, "symmetry_within_0.3_Å": {"symmetry_number": 6}, "lowest_modes_cm-1": "33 33 97 97 111 111 116 183 229 285 305 305", "structure_Å": "Nb 0.000 0.000 0.000; Br 1.557 -1.401 -1.344; Br 1.642 1.800 0.027; Br -1.557 1.401 1.344; Br -1.650 -0.117 -1.789; Br 0.008 -1.683 1.762"}}}, "run_times": ["r²SCAN single point on a molecule, to choose its spin, in VASP, 7 runs (6 to 12 atoms): 46 to 563 s each on 16 vCPUs (AMD EPYC).", "rev-vdW-DF2 relaxation of a crystal and its cell in VASP (12 atoms): 283 s on 16 vCPUs (AMD EPYC).", "rev-vdW-DF2 force constants of a crystal by finite differences in VASP (96 atoms): 23,814 s on 16 vCPUs (Intel Xeon).", "phonons and free energies from the force constants, in Phonopy (12 atoms): 2 s on 4 vCPUs (Intel Xeon).", "single points on a crystal, up to r²SCAN+rVV10, in VASP (12 atoms): 120 s on 16 vCPUs (Intel Xeon).", "single points on a crystal, up to PBE0, in VASP (12 atoms): 1,244 s on 16 vCPUs (AMD EPYC).", "rev-vdW-DF2 single point on a molecule in its crystal's shape, in VASP (12 atoms): 76 s on 16 vCPUs (AMD EPYC).", "a search of a molecule's shapes, with the learned potential OrbMol-v2, 2 runs (6 to 12 atoms): 10 to 23 s each on 8 vCPUs (AMD EPYC).", "rev-vdW-DF2 relaxation of a molecule in VASP, 4 runs (6 to 12 atoms): 173 to 717 s each on 16 vCPUs (AMD EPYC).", "rev-vdW-DF2 force constants of a molecule by finite differences in VASP, 2 runs (6 to 12 atoms): 640 to 760 s each on 16 vCPUs (AMD EPYC).", "single points on a molecule, up to r²SCAN+rVV10, in VASP, 2 runs (6 to 12 atoms): 227 to 445 s each on 16 vCPUs (AMD EPYC).", "single points on a molecule, up to PBE0, in VASP, 2 runs (6 to 12 atoms): 105 to 145 s each on 16 vCPUs (AMD EPYC)."]}